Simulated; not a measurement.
{"formula": "Sr2ZnF6", "space_group": "Cmce", "property": "orbital make-up of the electronic states", "method": {"name": "r²SCAN, with Löwdin's projections of the states", "program": "our DFT code", "known_error": "In our tests on 61 crystals, our DFT code and VASP agreed within 0.05 eV on a centre and 1 point on a share nine times in ten, but another choice of orbitals often changes a share by 10 to 60% of itself, and typically moves a centre by 0.1 eV, or by 0.3 for an early metal's d and 0.7 for a metal's p."}, "notes": ["Our DFT code projects the states on free atoms' orbitals, made orthogonal by Löwdin's method, and our own script averages over energy, so counts and shares are approximate.", "A shell's centre is the mean energy of the middle 80% of its filled states, over all its element's atoms, and its marks are the means around their 10% and 90% points. Its count includes its share of the bonds, so a formally empty shell has one too.", "What a shell has below the lowest energy that is counted, as in the 2s bands of N, O and F, is left out, so its count can be short.", "In our tests against measurement (in arXiv:1505.05245 and arXiv:2007.11150), r²SCAN put the d states of Zn and Cd 1.6 to 3.2 eV too high.", "Energies are from the valence-band top, and states are counted down to −12 eV, or −17 for Zn 3d. A shell may have gaps between its marks, so its centre is a mean and needn't be a level. Weight in a distant band can pull a mark far out, and the centre too.", "The shares of the highest filled and the lowest empty state are means over any states that are degenerate with them. Those within 0.3 eV can differ, since a flatter band nearby can outweigh that state.", "The empty d shell of Sr is projected on for the shares, and not for the counts.", "The d shell of Sr is wide enough to take in part of the neighbours' states, so its weight in the filled states can be too high.", "The remaining notes are on the crystal's structure and ground state.", "The gap of a halide in r²SCAN is typically 25 to 35% too narrow, by our tests."], "caution": "Some of these results are doubtful; see the notes after them.", "values": {"filled_shells": {"Zn 3d": {"electrons_per_atom": 10.0, "centre_eV": -3.03, "lower_mark_eV": -4.5, "upper_mark_eV": -0.8}, "F 2p": {"electrons_per_atom": 5.8, "centre_eV": -2.23, "lower_mark_eV": -4.1, "upper_mark_eV": -1.1}}, "shares_within_0.3_eV_of_the_valence_band_top_percent": {"F 2p": 60, "Zn 3d": 39, "Sr 4d": 1, "the rest": 1}, "shares_within_0.3_eV_of_the_conduction_band_bottom_percent": {"F 2p": 8, "Sr 4d": 4, "Zn 3d": 1, "the rest": 87}, "shares_of_the_highest_filled_state_percent": {"F 2p": 59, "Zn 3d": 39, "Sr 4d": 1, "the rest": 1}, "shares_of_the_lowest_empty_state_percent": {"F 2p": 6, "Sr 4d": 3, "Zn 3d": 1, "the rest": 90}}, "structure": {"cell": {"a": 5.466, "b": 15.97, "c": 5.764}, "sites": [["Sr", "8f", 0, 0.1586, 0.4989], ["Zn", "4a", 0, 0, 0], ["F", "8e", 0.25, 0.0414, 0.25], ["F", "8e", 0.25, 0.2428, 0.25], ["F", "8f", 0, 0.1147, 0.8986]], "relaxed_in": "r²SCAN", "starting_structure": "a calculated one from the Alexandria database"}, "ground_state": {"method": "r²SCAN", "program": "our DFT code", "energy_above_hull_meV_per_atom": 31, "magnetic_order": "none"}, "notes_on_the_results": {"notes": ["The rest of the states lies in shells that aren't named, such as most elements' outer s, or in no orbital, as between the atoms. At the conduction-band bottom it is so large that the named shells are a poor description. Most metals' empty p shells aren't projected on, so their neighbours' counts and shares take in part of that weight."]}, "run_times": {"this_property": ["Our DFT code, r²SCAN single point with density of states, 2 runs (18 atoms, 5×5×5 k-mesh, 1,210-point k-mesh for the density of states): 29 to 35 s each on 16 vCPUs (AMD EPYC).", "Of these, the runs added for the analysis of the shells (methods run: r²SCAN) used 7.7 vCPU-minutes.", "Of these, the runs added for the analysis of the band edges (methods run: r²SCAN) used 9.3 vCPU-minutes.", "A calculation may also rest on runs that weren't added for it."]}}